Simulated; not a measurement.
{"formula": "LuMnO3", "space_group": "P6_3cm", "property": "formation and cohesive energy", "units": {"formation energy": "eV per atom", "cohesive energy": "eV per atom"}, "notes": ["The measured volume is a single paper's, mostly at room temperature, and other papers' can differ from it by 1 or 2%.", "These energies are for 0 K, without zero-point motion, and without spin–orbit coupling unless their method names it.", "The starting structure is a measured one from the Crystallography Open Database, with 30 atoms in the primitive cell.", "The ground states with a U are in r²SCAN+U (U = 1.7 eV on Mn) and PBE+U (U = 3.9 eV on Mn).", "Each ground state has the lowest of a few collinear magnetic orders, which needn't be the real crystal's.", "A method without structure_from relaxed the crystal itself. Its time sums all of its runs on this crystal, with any search of magnetic orders. A method with structure_from starts from that ground state, whose runs its time leaves out, and so does one with relaxed_again_from, which then relaxes the crystal by its own method. Runs on elements and free atoms, which many crystals share, are mostly left out too. Machines differ, so like runs' times can differ severalfold. K-points are counted before symmetry."], "calculated": {"the local density approximation": [{"method": "LDA", "program": "our DFT code", "notes": ["Its PAW files were made for PBE, and in tests two programs' LDA formation energies typically differed by 0.01 eV per atom, and by 0.02 in oxides."], "values": {"formation energy": -2.89}, "volume_above_measured_percent": -6.3, "magnetic_order": "antiferromagnetic, undecided", "vCPU_hours": 6.9, "longest_run": "Our DFT code, LDA single point with band energies (30 atoms, 192 k-points, bands at 208 k-points, spin-polarised): 3.7 min on 16 vCPUs (AMD EPYC)"}], "GGAs": [{"method": "BLYP", "program": "our DFT code", "values": {"formation energy": -2.793}, "volume_above_measured_percent": 4.4, "magnetic_order": "antiferromagnetic, undecided", "vCPU_hours": 7.0, "longest_run": "Our DFT code, BLYP single point with band energies (30 atoms, 144 k-points, bands at 208 k-points, spin-polarised): 4.3 min on 16 vCPUs (Intel Xeon)"}, {"method": "PBE", "program": "our DFT code", "values": {"formation energy": -2.633}, "volume_above_measured_percent": 1.3, "magnetic_order": "ferrimagnetic, undecided", "vCPU_hours": 5.9, "longest_run": "Our DFT code, PBE single point with band energies (30 atoms, 144 k-points, bands at 108 k-points, spin-polarised): 2.8 min on 16 vCPUs (AMD EPYC)"}, {"method": "PBEsol", "program": "our DFT code", "values": {"formation energy": -2.681}, "volume_above_measured_percent": -2.8, "magnetic_order": "ferrimagnetic, undecided", "vCPU_hours": 7.3, "longest_run": "Our DFT code, PBEsol single point (60 atoms, 72 k-points, spin-polarised): 3.0 min on 16 vCPUs (Intel Xeon)"}, {"method": "revPBE", "program": "our DFT code", "values": {"formation energy": -2.504}, "volume_above_measured_percent": 3.7, "magnetic_order": "ferrimagnetic, undecided", "vCPU_hours": 5.8, "longest_run": "Our DFT code, revPBE single point with band energies (30 atoms, 144 k-points, bands at 77 k-points, spin-polarised): 2.3 min on 16 vCPUs (Intel Xeon)"}, {"method": "RPBE", "program": "our DFT code", "values": {"formation energy": -2.5}, "volume_above_measured_percent": 4.6, "magnetic_order": "ferrimagnetic, undecided", "vCPU_hours": 7.4, "longest_run": "Our DFT code, RPBE single point (60 atoms, 72 k-points, spin-polarised): 6.5 min on 16 vCPUs (AMD EPYC)"}], "GGAs with dispersion forces": [{"method": "BEEF-vdW", "program": "VASP 6.6.1", "values": {"formation energy": -2.708}, "volume_above_measured_percent": 3.4, "magnetic_order": "ferrimagnetic, undecided"}, {"method": "optB86b-vdW", "program": "VASP 6.6.1", "values": {"formation energy": -2.825}, "volume_above_measured_percent": -0.7, "magnetic_order": "ferrimagnetic, undecided"}, {"method": "optB88-vdW", "program": "VASP 6.6.1", "values": {"formation energy": -2.923}, "volume_above_measured_percent": 0.3, "magnetic_order": "ferrimagnetic, undecided"}, {"method": "PBE+D3", "program": "our DFT code", "values": {"formation energy": -2.693}, "volume_above_measured_percent": -0.4, "magnetic_order": "ferrimagnetic, undecided", "vCPU_hours": 5.6, "longest_run": "Our DFT code, PBE+D3 single point with band energies (30 atoms, 144 k-points, bands at 111 k-points, spin-polarised): 2.5 min on 16 vCPUs (AMD EPYC)"}, {"method": "rev-vdW-DF2", "program": "VASP 6.6.1", "values": {"formation energy": -2.808}, "volume_above_measured_percent": -0.4, "magnetic_order": "antiferromagnetic, undecided"}, {"method": "revPBE+D3", "program": "our DFT code", "values": {"formation energy": -2.612}, "volume_above_measured_percent": 0.1, "magnetic_order": "ferrimagnetic, undecided", "vCPU_hours": 6.1, "longest_run": "Our DFT code, revPBE+D3 single point with band energies (30 atoms, 144 k-points, bands at 108 k-points, spin-polarised): 3.9 min on 16 vCPUs (Intel Xeon)"}, {"method": "rVV10", "program": "VASP 6.6.1", "values": {"formation energy": -2.84}, "volume_above_measured_percent": 2.5, "magnetic_order": "ferrimagnetic, undecided"}, {"method": "vdW-DF-cx", "program": "VASP 6.6.1", "values": {"formation energy": -2.762}, "volume_above_measured_percent": -1.9, "magnetic_order": "ferrimagnetic, undecided", "notes_on_the_results": {"notes": ["Its formation energy is from hcp Lu (space group P6_3/mmc), antiferromagnetic fcc Mn (space group Fm-3m, not its usual form) and O₂ molecules."]}}, {"method": "vdW-DF2", "program": "VASP 6.6.1", "values": {"formation energy": -2.994}, "volume_above_measured_percent": 6.6, "magnetic_order": "antiferromagnetic, undecided"}, {"method": "vdW-DF3-opt2", "program": "VASP 6.6.1", "values": {"formation energy": -2.839}, "volume_above_measured_percent": -1.0, "magnetic_order": "ferrimagnetic, undecided", "notes_on_the_results": {"notes": ["Its formation energy is from hcp Lu (space group P6_3/mmc), antiferromagnetic fcc Mn (space group Fm-3m, not its usual form) and O₂ molecules."]}}], "meta-GGAs": [{"method": "LAK", "program": "VASP 6.6.1", "values": {"formation energy": -3.053}, "volume_above_measured_percent": 2.9, "magnetic_order": "antiferromagnetic", "notes_on_the_results": {"notes": ["Its formation energy is from hcp Lu (space group P6_3/mmc, ferromagnetic in LAK, unlike the real metal), antiferromagnetic δ-Mn (space group Im-3m, not its usual form) and O₂ molecules."]}}, {"method": "MS2", "program": "VASP 6.6.1", "values": {"formation energy": -2.81}, "volume_above_measured_percent": -1.1, "magnetic_order": "antiferromagnetic", "notes_on_the_results": {"notes": ["Its formation energy is from hcp Lu (space group P6_3/mmc), antiferromagnetic distorted δ-Mn (space group I4/mmm, not its usual form) and O₂ molecules."]}}, {"method": "r²SCAN", "program": "our DFT code", "values": {"formation energy": -3.028, "cohesive energy": 6.24}, "volume_above_measured_percent": -0.8, "magnetic_order": "ferrimagnetic, undecided", "vCPU_hours": 7.2, "longest_run": "Our DFT code, r²SCAN single point (60 atoms, 72 k-points, spin-polarised): 3.8 min on 16 vCPUs (Intel Xeon)", "notes_on_the_results": {"notes": ["Its formation energy is from hcp Lu (space group P6_3/mmc, ferromagnetic in r²SCAN, unlike the real metal; the moments lower it by about 25 meV per atom), antiferromagnetic δ-Mn (space group Im-3m, lower in r²SCAN than its usual form) and O₂ molecules."]}}, {"method": "r²SCAN", "program": "VASP 6.6.1", "values": {"formation energy": -3.021, "cohesive energy": 6.21}, "volume_above_measured_percent": -0.1, "magnetic_order": "ferrimagnetic, undecided", "notes_on_the_results": {"notes": ["Its formation energy is from hcp Lu (space group P6_3/mmc, ferromagnetic in r²SCAN, unlike the real metal; the moments lower it by about 25 meV per atom), antiferromagnetic δ-Mn (space group Im-3m, lower in r²SCAN than its usual form) and O₂ molecules."]}}, {"method": "r²SCAN+D3", "program": "our DFT code", "values": {"formation energy": -3.063}, "volume_above_measured_percent": -1.5, "magnetic_order": "ferrimagnetic, undecided", "vCPU_hours": 6.1, "longest_run": "Our DFT code, r²SCAN+D3 single point (60 atoms, 72 k-points, spin-polarised): 4.5 min on 16 vCPUs (Intel Xeon)", "notes_on_the_results": {"notes": ["Its formation energy is from hcp Lu (space group P6_3/mmc, ferromagnetic in r²SCAN+D3, unlike the real metal; the moments lower it by about 25 meV per atom), antiferromagnetic δ-Mn (space group Im-3m, not its usual form) and O₂ molecules."]}}, {"method": "r²SCAN+D4", "program": "our DFT code", "values": {"formation energy": -3.076}, "volume_above_measured_percent": -1.4, "magnetic_order": "ferrimagnetic, undecided", "vCPU_hours": 5.6, "longest_run": "Our DFT code, r²SCAN+D4 relaxation (60 atoms, 45 k-points, spin-polarised, 5 steps): 4.6 min on 16 vCPUs (Intel Xeon)", "notes_on_the_results": {"notes": ["Its formation energy is from hcp Lu (space group P6_3/mmc, ferromagnetic in r²SCAN+D4, unlike the real metal; the moments lower it by about 25 meV per atom), antiferromagnetic δ-Mn (space group Im-3m, not its usual form) and O₂ molecules."]}}, {"method": "r²SCAN+rVV10", "program": "our DFT code", "values": {"formation energy": -3.085, "cohesive energy": 6.4}, "volume_above_measured_percent": -1.7, "magnetic_order": "ferrimagnetic, undecided", "vCPU_hours": 5.9, "longest_run": "Our DFT code, r²SCAN+rVV10 single point with band energies (30 atoms, 144 k-points, bands at 110 k-points, spin-polarised): 2.8 min on 16 vCPUs (Intel Xeon)", "notes_on_the_results": {"notes": ["Its formation energy is from hcp Lu (space group P6_3/mmc, ferromagnetic in r²SCAN+rVV10, unlike the real metal; the moments lower it by about 25 meV per atom), antiferromagnetic δ-Mn (space group Im-3m, lower in r²SCAN+rVV10 than its usual form) and O₂ molecules."]}}, {"method": "SCAN", "program": "VASP 6.6.1", "values": {"formation energy": -3.032}, "volume_above_measured_percent": -1.4, "magnetic_order": "antiferromagnetic", "notes_on_the_results": {"notes": ["Its formation energy is from hcp Lu (space group P6_3/mmc, ferromagnetic in SCAN, unlike the real metal), antiferromagnetic δ-Mn (space group Im-3m, not its usual form) and O₂ molecules."]}}], "functionals with a Hubbard U": [{"method": "PBE+U", "program": "our DFT code", "is_fitted_to_such_measurements": true, "notes": ["The reference energies of O₂, F₂, Cl₂ and each metal with a U, and most values of U, were fitted to measured formation enthalpies, which may have included this crystal's."], "values": {"formation energy": -2.934}, "volume_above_measured_percent": 3.5, "magnetic_order": "ferrimagnetic, undecided", "vCPU_hours": 6.5, "longest_run": "Our DFT code, PBE+U single point with band energies (30 atoms, 320 k-points, bands at 52 k-points, spin-polarised): 2.9 min on 16 vCPUs (AMD EPYC)"}, {"method": "r²SCAN+U", "program": "our DFT code", "is_fitted_to_such_measurements": true, "notes": ["The reference energies of O₂, F₂, Cl₂ and each metal with a U, and most values of U, were fitted to measured formation enthalpies, which may have included this crystal's."], "values": {"formation energy": -3.038}, "volume_above_measured_percent": 0.0, "magnetic_order": "ferrimagnetic, undecided", "vCPU_hours": 8.0, "longest_run": "Our DFT code, r²SCAN+U single point (30 atoms, 144 k-points, spin-polarised): 2.5 min on 16 vCPUs (Intel Xeon)", "notes_on_the_results": {"notes": ["Its formation energy is from hcp Lu (space group P6_3/mmc, ferromagnetic in r²SCAN, unlike the real metal; the moments lower it by about 25 meV per atom), Mn's fitted energy and O₂'s fitted energy."]}}], "hybrid functionals": [{"method": "B3LYP", "program": "our DFT code", "values": {"formation energy": -3.038}, "volume_above_measured_percent": 2.4, "magnetic_order": "ferrimagnetic, undecided", "vCPU_hours": 17, "longest_run": "Our DFT code, B3LYP single point (30 atoms, 18 k-points, spin-polarised): 4.8 min on 32 vCPUs (Intel Xeon)", "notes_on_the_results": {"notes": ["Its formation energy is from hcp Lu (space group P6_3/mmc, ferromagnetic in the lowest state that our search found in B3LYP, unlike the real metal), antiferromagnetic δ-Mn (space group Im-3m, not its usual form) and O₂ molecules."]}}, {"method": "HSE06", "program": "our DFT code", "values": {"formation energy": -2.846}, "volume_above_measured_percent": -0.1, "magnetic_order": "ferrimagnetic, undecided", "vCPU_hours": 15, "longest_run": "Our DFT code, r²SCAN single point (60 atoms, 72 k-points, spin-polarised): 3.8 min on 16 vCPUs (Intel Xeon)", "notes_on_the_results": {"notes": ["Its formation energy is from hcp Lu (space group P6_3/mmc, ferromagnetic in the lowest state that our search found in HSE06, unlike the real metal; the moments lower it by about 45 meV per atom), antiferromagnetic δ-Mn (space group Im-3m, not its usual form) and O₂ molecules."]}}, {"method": "HSEsol", "program": "our DFT code", "values": {"formation energy": -2.951}, "volume_above_measured_percent": -2.7, "magnetic_order": "ferrimagnetic, undecided", "vCPU_hours": 25, "longest_run": "Our DFT code, HSEsol relaxation (30 atoms, 18 k-points, spin-polarised, 5 steps): 9.9 min on 32 vCPUs (AMD EPYC)", "notes_on_the_results": {"notes": ["Its formation energy is from hcp Lu (space group P6_3/mmc, ferromagnetic in the lowest state that our search found in HSEsol, unlike the real metal), antiferromagnetic δ-Mn (space group Im-3m, not its usual form) and O₂ molecules."]}}, {"method": "PBE0", "program": "our DFT code", "values": {"formation energy": -2.863}, "volume_above_measured_percent": -0.1, "magnetic_order": "ferrimagnetic, undecided", "vCPU_hours": 22, "longest_run": "Our DFT code, PBE0 single point (30 atoms, 18 k-points, spin-polarised): 7.3 min on 32 vCPUs (AMD EPYC)", "notes_on_the_results": {"notes": ["Its formation energy is from hcp Lu (space group P6_3/mmc, ferromagnetic in the lowest state that our search found in PBE0, unlike the real metal), antiferromagnetic δ-Mn (space group Im-3m, not its usual form) and O₂ molecules."]}}, {"method": "r²SCAN0", "program": "our DFT code", "values": {"formation energy": -3.046}, "volume_above_measured_percent": -1.3, "magnetic_order": "ferrimagnetic, undecided", "vCPU_hours": 19, "longest_run": "Our DFT code, r²SCAN0 single point (30 atoms, 18 k-points, spin-polarised): 6.4 min on 32 vCPUs (Intel Xeon)", "notes_on_the_results": {"notes": ["Its formation energy is from hcp Lu (space group P6_3/mmc, ferromagnetic in the lowest state that our search found in r²SCAN0, unlike the real metal), antiferromagnetic δ-Mn (space group Im-3m, not its usual form) and O₂ molecules."]}}, {"method": "r²SCANh", "program": "our DFT code", "values": {"formation energy": -3.045}, "volume_above_measured_percent": -0.9, "magnetic_order": "ferrimagnetic, undecided", "vCPU_hours": 14, "longest_run": "Our DFT code, r²SCAN single point (60 atoms, 72 k-points, spin-polarised): 3.8 min on 16 vCPUs (Intel Xeon)", "notes_on_the_results": {"notes": ["Its formation energy is from hcp Lu (space group P6_3/mmc, ferromagnetic in the lowest state that our search found in r²SCANh, unlike the real metal), antiferromagnetic δ-Mn (space group Im-3m, not its usual form) and O₂ molecules."]}}]}, "without_a_value": [{"methods": ["AM05 in VASP"], "why": "It ran, and gave no value of this that we count. Its report says: Elemental O couldn't be calculated in AM05, so there is no formation energy."}, {"methods": ["revTPSS in VASP"], "why": "Our set-up doesn't run it."}, {"methods": ["OFR2 in VASP"], "why": "Our set-up doesn't run it."}], "notes_on_the_results": {"notes_on_several_methods": [{"methods": ["BLYP", "PBE", "PBEsol", "revPBE", "RPBE", "BEEF-vdW"], "note": "Its formation energy is from hcp Lu (space group P6_3/mmc), α-Mn (space group I-43m, taken as ferrimagnetic, unlike the real metal) and O₂ molecules."}, {"methods": ["PBE", "PBEsol", "revPBE", "RPBE", "BEEF-vdW", "optB86b-vdW", "optB88-vdW", "PBE+D3", "revPBE+D3", "rVV10", "vdW-DF-cx", "vdW-DF3-opt2", "r²SCAN", "r²SCAN+D3", "r²SCAN+D4", "r²SCAN+rVV10", "PBE+U", "r²SCAN+U", "B3LYP", "HSE06", "HSEsol", "PBE0", "r²SCAN0", "r²SCANh"], "note": "Its ground state is ferrimagnetic by opposed spins, unequal in size or number, on sites that are all alike in the starting structure."}, {"methods": ["optB86b-vdW", "optB88-vdW", "PBE+D3", "rev-vdW-DF2", "revPBE+D3", "rVV10", "vdW-DF2"], "note": "Its formation energy is from hcp Lu (space group P6_3/mmc), antiferromagnetic γ-Mn (space group I4/mmm, not its usual form) and O₂ molecules."}]}}